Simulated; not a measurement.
{"material": "amorphous B₅₄H₄₆ at 1.792 g/cm³", "family": "covalent amorphous films", "design": {"base": "B", "second": "H", "second_percent": 46, "third": null, "third_percent": 0, "fourth": null, "fourth_percent": 0, "packing": 99}, "nominal_atomic_percent": {"B": 54.0, "H": 46.0}, "method": "One cell of this glass, which learned potentials quenched from the melt and DFT then relaxed. One cell's values scatter about the glass's. Springs hindered gas molecules from forming while it was hot, and where there is Si they also hinder any O from bonding to C or H. The density is an input. So fast a quench leaves far more dangling bonds than a real film has, and the composition may really crystallise or unmix. VASP then calculated the cells in r²SCAN+rVV10 at one k-point, without spin. A cell counts as relaxed if no force is over 0.15 eV/Å. A learned potential proposes how the ions follow a strain or a field, and directions in which it slides are pinned. That can leave one cell's modulus a fifth too high. The moduli are Voigt's averages, an upper bound. Neighbours are counted within 0.4 Å of the sum of their covalent radii but not across four-membered rings, and their means are over the atoms other than hydrogen. The mean bond length averages each kind of bond's median, and leaves out bonds to hydrogen. The formation energy is from the elements' crystals and molecules, whose runs had their own cutoff and k-meshes, with no correction. The electrons' responses are plain r²SCAN's. The spectrum is of independent electrons on a finer mesh, with the empty bands raised by HSE06's shift. The index is at 633 nm, from ε∞ in a finite field, with that spectrum's dispersion. A defect's absorption can pull a cell's index below √ε∞.", "check_against_measurements": {"summary": "Against measurements on deposited films, at their measured densities, this method's mean error, and its root-mean-square error in a change, were: Young's modulus 15% high and 31% (9 cases, and 4 with no value); index 31% high and 76% (10 cases, and 7 with no value); dielectric constant κ 4% low and 23% (13 cases, and 1 with no value). Over amorphous materials of all sorts, they were 1% high and 2% for 50 bond lengths, and 1% high and 13% for 53 coordination numbers. The index did no better than predicting no change. No formation energy or thermal conductivity was compared.", "properties": {"Young's modulus": {"bar": "missed, with an error in a change of 31%, against a bar of 22% and 143% for predicting no change", "least_change_taken_as_resolved": "37%"}, "dielectric constant κ": {"bar": "missed, with an error in a change of 23%, against a bar of 15% and 40% for predicting no change", "least_change_taken_as_resolved": "27%"}, "mean bond length": {"bar": "missed, with an error in a change of 2.7% among films, against a bar of 2% and 22% for predicting no change", "least_change_taken_as_resolved": "4%"}, "mean coordination number": {"bar": "missed, with an error in a change of 13% (15% among films), against a bar of 10% and 69% for predicting no change", "least_change_taken_as_resolved": "17%"}}, "failed": {"refractive index": "an error in a change of 76%, against a bar of 3.5% and 18% for predicting no change"}}, "atoms_in_the_cell": {"B": 80, "H": 68}, "density_g_per_cm3": 1.792, "youngs_modulus_gpa": 164.088, "mean_coordination": 6.35, "mean_bond_length_angstrom": 1.765, "formation_energy_ev_per_atom": 0.08, "pressure_gpa": 16.807, "bulk_modulus_gpa": 123.674, "shear_modulus_gpa": 64.153, "hse06_gap_between_levels_at_gamma_ev": 0.214, "failures": ["It gave no response to a field. Its gap in r²SCAN is under 0.25 eV, which is too narrow for a finite field."], "structure_from_the_learned_potential": {"cubic_cell_side_angstrom": 9.528, "positions_angstrom": {"B": [[4.063, 8.676, 5.339], [0.261, 0.576, 2.216], [7.661, 9.408, 4.577], [2.136, 9.156, 8.306], [3.198, 3.205, 5.811], [0.915, 5.002, 7.457], [2.021, 2.363, 6.833], [2.33, 7.742, 9.24], [2.512, 4.139, 7.234], [3.44, 9.037, 9.44], [3.588, 4.871, 3.359], [1.725, 9.122, 2.288], [2.535, 0.937, 9.35], [8.498, 9.413, 1.315], [7.145, 5.318, 9.445], [8.248, 2.903, 0.657], [8.788, 2.084, 6.514], [0.727, 1.426, 6.004], [4.603, 7.124, 5.118], [6.018, 6.867, 4.29], [2.309, 5.841, 6.433], [6.139, 0.121, 3.637], [0.53, 1.934, 7.635], [7.548, 5.366, 1.684], [1.53, 1.241, 1.231], [0.837, 5.544, 3.892], [7.866, 8.794, 6.257], [5.138, 2.701, 8.97], [2.858, 8.18, 1.251], [5.58, 2.001, 0.892], [1.196, 7.55, 1.034], [0.863, 0.75, 8.817], [6.789, 7.718, 6.891], [7.904, 3.784, 8.812], [3.65, 4.836, 6.218], [4.281, 3.322, 0.935], [4.981, 7.901, 6.678], [9.38, 2.704, 4.915], [0.679, 5.677, 5.813], [0.106, 8.406, 2.158], [8.603, 4.588, 0.602], [4.476, 4.192, 8.935], [3.011, 0.339, 1.36], [7.426, 0.838, 6.078], [6.334, 9.384, 7.149], [5.829, 1.291, 6.212], [8.936, 9.417, 9.194], [1.745, 6.665, 4.955], [4.71, 0.12, 6.506], [6.848, 2.467, 9.265], [9.09, 7.994, 0.586], [7.005, 2.557, 1.802], [9.41, 1.162, 0.678], [4.146, 4.2, 4.773], [1.229, 3.406, 8.084], [6.172, 4.061, 8.421], [6.539, 4.21, 2.572], [6.806, 8.15, 3.639], [2.448, 6.095, 3.518], [4.794, 4.55, 2.221], [9.003, 3.507, 7.603], [2.805, 3.349, 3.884], [8.266, 3.572, 6.001], [9.121, 4.544, 4.903], [8.173, 3.831, 2.052], [8.895, 5.01, 6.619], [4.912, 0.619, 4.807], [1.922, 4.564, 2.925], [1.007, 3.792, 4.134], [5.84, 5.744, 1.299], [6.006, 6.632, 5.94], [5.434, 5.56, 9.103], [3.486, 5.936, 4.893], [0.694, 8.262, 8.799], [5.032, 8.293, 3.874], [6.565, 1.319, 4.71], [4.275, 5.156, 0.75], [5.38, 2.965, 2.257], [7.399, 7.486, 5.186], [1.694, 2.472, 5.039]], "H": [[2.004, 1.48, 4.453], [5.784, 6.873, 1.643], [9.045, 3.595, 2.792], [7.273, 7.827, 2.626], [8.718, 0.023, 4.1], [6.101, 5.907, 3.662], [7.356, 9.481, 1.532], [9.389, 2.411, 0.517], [0.83, 5.741, 8.365], [7.895, 1.448, 7.124], [0.019, 6.071, 3.238], [4.083, 2.454, 5.965], [6.028, 0.461, 2.535], [6.251, 4.125, 7.249], [7.117, 1.485, 8.68], [5.407, 0.848, 0.952], [3.366, 4.166, 8.292], [5.662, 2.334, 6.69], [2.23, 9.096, 7.142], [0.11, 1.252, 3.144], [3.183, 2.955, 1.108], [2.679, 6.727, 8.798], [8.83, 2.152, 4.045], [8.101, 5.771, 6.995], [2.899, 8.82, 5.299], [5.21, 6.524, 8.491], [8.382, 6.888, 4.97], [2.805, 1.559, 7.174], [7.499, 6.252, 8.827], [1.707, 2.356, 1.588], [6.144, 5.536, 6.308], [7.109, 3.618, 5.838], [8.001, 6.271, 2.268], [2.607, 7.01, 2.84], [4.976, 2.353, 3.154], [3.124, 2.47, 3.174], [3.002, 1.918, 8.976], [8.344, 7.138, 0.371], [2.525, 6.761, 7.127], [5.287, 3.929, 4.781], [4.08, 1.26, 4.279], [8.094, 9.5, 8.413], [4.378, 8.234, 2.904], [6.297, 9.506, 8.318], [3.258, 5.72, 0.813], [7.25, 7.252, 7.858], [4.581, 8.93, 9.178], [8.958, 8.668, 6.665], [1.584, 7.827, 4.971], [6.658, 4.316, 3.743], [4.586, 5.048, 6.867], [3.679, 7.509, 1.715], [3.923, 0.598, 7.221], [0.138, 6.766, 5.868], [4.646, 1.95, 8.237], [1.636, 4.375, 1.794], [0.143, 5.05, 0.472], [1.497, 3.44, 9.234], [6.738, 2.378, 4.272], [8.222, 4.937, 4.265], [9.352, 7.794, 3.108], [0.322, 7.629, 7.873], [4.373, 7.566, 7.621], [3.764, 0.851, 2.094], [2.073, 9.086, 3.424], [1.176, 6.393, 1.283], [7.383, 1.672, 2.458], [0.811, 0.282, 5.754]]}}, "structure_relaxed_by_dft": {"cubic_cell_side_angstrom": 9.528, "positions_angstrom": {"B": [[4.001, 8.692, 5.364], [0.29, 0.56, 2.24], [7.633, 9.394, 4.621], [2.131, 9.163, 8.297], [3.121, 3.243, 5.793], [0.927, 5.041, 7.498], [2.069, 2.393, 6.839], [2.358, 7.723, 9.229], [2.558, 4.202, 7.277], [3.484, 9.052, 9.404], [3.535, 4.815, 3.332], [1.762, 9.105, 2.292], [2.557, 0.955, 9.341], [8.49, 9.389, 1.356], [7.121, 5.325, 9.468], [8.211, 2.875, 0.681], [8.836, 2.122, 6.515], [0.77, 1.406, 6.012], [4.528, 7.158, 5.082], [5.945, 6.881, 4.239], [2.304, 5.874, 6.387], [6.077, 0.159, 3.683], [0.589, 1.962, 7.666], [7.48, 5.346, 1.734], [1.533, 1.246, 1.214], [0.756, 5.505, 3.762], [7.831, 8.781, 6.313], [5.176, 2.633, 9.012], [2.894, 8.192, 1.232], [5.688, 1.958, 0.92], [1.222, 7.543, 1.04], [0.859, 0.747, 8.855], [6.734, 7.698, 6.888], [7.896, 3.783, 8.83], [3.66, 4.872, 6.183], [4.338, 3.266, 0.974], [4.922, 7.894, 6.673], [9.396, 2.705, 4.961], [0.662, 5.661, 5.816], [0.129, 8.398, 2.196], [8.576, 4.611, 0.61], [4.514, 4.133, 8.971], [3.045, 0.342, 1.352], [7.378, 0.825, 6.115], [6.303, 9.382, 7.192], [5.773, 1.302, 6.29], [8.932, 9.397, 9.218], [1.604, 6.676, 4.915], [4.676, 0.107, 6.53], [6.893, 2.455, 9.192], [9.102, 7.961, 0.625], [7.058, 2.494, 1.926], [9.399, 1.154, 0.705], [4.15, 4.122, 4.751], [1.25, 3.447, 8.11], [6.172, 4.038, 8.392], [6.592, 4.128, 2.699], [6.764, 8.199, 3.615], [2.368, 6.074, 3.479], [4.877, 4.52, 2.226], [9.043, 3.592, 7.622], [2.736, 3.28, 3.808], [8.276, 3.611, 6.029], [9.121, 4.588, 4.909], [8.153, 3.821, 2.069], [8.895, 5.063, 6.611], [4.856, 0.646, 4.836], [1.884, 4.513, 2.871], [0.949, 3.739, 4.062], [5.822, 5.82, 1.23], [5.965, 6.662, 5.912], [5.413, 5.548, 9.082], [3.437, 5.935, 4.881], [0.695, 8.24, 8.83], [4.949, 8.343, 3.867], [6.513, 1.333, 4.764], [4.281, 5.152, 0.788], [5.434, 2.927, 2.298], [7.38, 7.521, 5.176], [1.692, 2.462, 5.027]], "H": [[1.989, 1.435, 4.494], [5.775, 6.96, 1.559], [9.081, 3.626, 2.767], [7.261, 7.826, 2.629], [8.685, 0.048, 4.147], [6.103, 5.971, 3.548], [7.345, 9.461, 1.548], [9.383, 2.421, 0.549], [0.908, 5.803, 8.391], [7.924, 1.453, 7.077], [9.503, 5.978, 3.038], [4.007, 2.441, 5.731], [5.992, 0.469, 2.562], [6.216, 4.161, 7.224], [7.197, 1.497, 8.586], [5.547, 0.791, 0.936], [3.343, 4.163, 8.347], [5.604, 2.372, 6.745], [2.214, 9.074, 7.128], [0.192, 1.214, 3.19], [3.247, 2.892, 1.152], [2.714, 6.711, 8.764], [8.881, 2.175, 4.051], [8.075, 5.837, 6.923], [2.83, 8.861, 5.353], [5.179, 6.439, 8.378], [8.329, 6.88, 4.932], [2.862, 1.56, 7.171], [7.512, 6.248, 8.85], [1.691, 2.366, 1.558], [6.152, 5.515, 6.147], [7.123, 3.559, 5.843], [7.912, 6.264, 2.32], [2.602, 6.979, 2.775], [4.992, 2.343, 3.203], [3.091, 2.402, 3.118], [2.959, 1.976, 8.953], [8.369, 7.088, 0.449], [2.452, 6.835, 7.041], [5.292, 3.854, 4.759], [4.018, 1.296, 4.326], [8.089, 9.446, 8.43], [4.317, 8.333, 2.895], [6.3, 9.507, 8.362], [3.241, 5.692, 0.824], [7.249, 7.229, 7.844], [4.618, 8.945, 9.118], [8.926, 8.705, 6.734], [1.613, 7.863, 4.83], [6.679, 4.255, 3.871], [4.615, 5.056, 6.831], [3.698, 7.448, 1.653], [3.882, 0.564, 7.256], [0.367, 6.897, 5.557], [4.682, 1.842, 8.318], [1.631, 4.333, 1.732], [0.116, 5.09, 0.498], [1.514, 3.462, 9.267], [6.795, 2.375, 4.317], [8.233, 4.967, 4.246], [9.355, 7.811, 3.167], [0.339, 7.61, 7.885], [4.279, 7.55, 7.585], [3.824, 0.871, 2.055], [2.141, 9.064, 3.422], [1.221, 6.374, 1.27], [7.476, 1.618, 2.581], [0.775, 0.26, 5.755]]}}, "run_times": ["melt and quenches on learned NEPs in LAMMPS, and an anneal on PET-MAD-S 1.6, 6 runs (148 atoms): 7,184 to 10,083 s each on 4 vCPUs (AMD EPYC).", "r²SCAN+rVV10 relaxation in VASP, 3 runs (148 atoms): 406 to 1,175 s each on 16 vCPUs (AMD EPYC, Intel Xeon).", "a step, with no result, 2 runs: 46 to 1,347 s each on 16 vCPUs (AMD EPYC, Intel Xeon).", "r²SCAN+rVV10 elastic constants in VASP, 3 runs (148 atoms): 783 to 844 s each on 16 vCPUs (AMD EPYC, Intel Xeon).", "HSE06 levels in VASP, 2 runs (148 atoms): 53 to 196 s each on 16 vCPUs (AMD EPYC).", "r²SCAN optical spectrum in VASP, 2 runs (148 atoms): 204 to 227 s each on 16 vCPUs (AMD EPYC)."]}